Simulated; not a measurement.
{"formula": "MnGaAlSe4", "space_group": "I-4", "property": "shifts of the vibrations at Γ with pressure", "method": {"name": "harmonic modes at Γ, from force constants by displacements in r²SCAN+rVV10, in cells with 2% less and more volume, with the shape and atoms relaxed, in the same magnetic order", "program": "The DFT code, with our own scripts for the modes and their slopes", "known_error": "We haven't tested a magnet's slopes against measurement, but in 14 insulators without moments, half of 62 measured slopes, all under 10 cm⁻¹ per GPa, were met within 0.4."}, "notes": ["A Grüneisen parameter is −d ln ν/d ln V, and a slope is that times the frequency over the bulk modulus, both at zero pressure and 0 K.", "In our tests, two codes' Grüneisen parameters differed by up to 0.15 for lines above 170 cm⁻¹, and mostly by up to 0.4 for those from 90 to 150, and none under 90 was compared. For a line near 90 cm⁻¹ that pressure softens fast, they were −5.9 and −4.4.", "Polar modes are taken at their transverse frequencies.", "The magnetic order lowers the symmetry, and so splits some lines. Their means are given.", "The remaining notes are on the crystal's structure and ground state.", "Without a U, the gap in r²SCAN+rVV10 of a compound with moments on an open d shell can be several times too narrow.", "r²SCAN+rVV10 can choose the wrong magnetic order, or give one to a crystal that really has none."], "values": {"highest_mode_slope_cm-1_per_GPa": 5.8, "highest_mode_gruneisen_parameter": 0.67, "least_gruneisen_parameter_of_modes_from_50_cm-1": -0.2, "modes": [{"frequency_cm-1": 78, "symmetry": "E", "allowed_in": "Raman and infrared", "gruneisen_parameter": 0.3, "slope_cm-1_per_GPa": 0.5, "kinetic_energy_and_motion": "Se 74%, Mn 18%"}, {"frequency_cm-1": 92, "symmetry": "B", "allowed_in": "Raman and infrared", "gruneisen_parameter": 0.3, "slope_cm-1_per_GPa": 0.7, "kinetic_energy_and_motion": "Se 40%, Mn 34%, Ga 26%"}, {"frequency_cm-1": 112, "symmetry": "E", "allowed_in": "Raman and infrared", "gruneisen_parameter": -0.2, "slope_cm-1_per_GPa": -0.6, "kinetic_energy_and_motion": "Se 59%, Ga 25%"}, {"frequency_cm-1": 132, "symmetry": "B", "allowed_in": "Raman and infrared", "gruneisen_parameter": 0.3, "slope_cm-1_per_GPa": 0.9, "kinetic_energy_and_motion": "Se 86%"}, {"frequency_cm-1": 136, "symmetry": "A", "allowed_in": "Raman", "gruneisen_parameter": 1.5, "slope_cm-1_per_GPa": 4.8, "kinetic_energy_and_motion": "Se 100%"}, {"frequency_cm-1": 180, "symmetry": "A", "allowed_in": "Raman", "gruneisen_parameter": 0.85, "slope_cm-1_per_GPa": 3.7, "kinetic_energy_and_motion": "Se 100%"}, {"frequency_cm-1": 208, "symmetry": "A", "allowed_in": "Raman", "gruneisen_parameter": 0.56, "slope_cm-1_per_GPa": 2.8, "kinetic_energy_and_motion": "Se 100%"}, {"frequency_cm-1": 215, "symmetry": "E", "allowed_in": "Raman and infrared", "gruneisen_parameter": 1.32, "slope_cm-1_per_GPa": 6.8, "kinetic_energy_and_motion": "Mn 62%, Se 35%"}, {"frequency_cm-1": 228, "symmetry": "B", "allowed_in": "Raman and infrared", "gruneisen_parameter": 1.28, "slope_cm-1_per_GPa": 7.0, "kinetic_energy_and_motion": "Mn 52%, Se 42%"}, {"frequency_cm-1": 238, "symmetry": "E", "allowed_in": "Raman and infrared", "gruneisen_parameter": 0.88, "slope_cm-1_per_GPa": 5.0, "kinetic_energy_and_motion": "Ga 51%, Se 48%; stretches Ga–Se"}, {"frequency_cm-1": 250, "symmetry": "B", "allowed_in": "Raman and infrared", "gruneisen_parameter": 1.09, "slope_cm-1_per_GPa": 6.6, "kinetic_energy_and_motion": "Ga 51%, Se 49%; stretches Ga–Se"}, {"frequency_cm-1": 323, "symmetry": "B", "allowed_in": "Raman and infrared", "gruneisen_parameter": 0.31, "slope_cm-1_per_GPa": 2.4, "kinetic_energy_and_motion": "Al 81%, Se 15%; stretches Al–Se"}, {"frequency_cm-1": 364, "symmetry": "E", "allowed_in": "Raman and infrared", "gruneisen_parameter": 0.67, "slope_cm-1_per_GPa": 5.8, "kinetic_energy_and_motion": "Al 83%, Se 16%; stretches Al–Se"}], "bulk_modulus_GPa": 42, "percent_change_of_axes_for_1_percent_of_volume": {"a": 0.37, "c": 0.25}}, "structure": {"cell": {"a": 5.668, "c": 10.735}, "sites": [["Mn", "2a", 0, 0, 0], ["Ga", "2b", 0, 0, 0.5], ["Al", "2c", 0, 0.5, 0.25], ["Se", "8g", 0.2343, 0.2471, 0.6352]], "relaxed_in": "r²SCAN+rVV10", "starting_structure": "a calculated one from the Open Quantum Materials Database"}, "ground_state": {"method": "r²SCAN+rVV10", "program": "dft", "energy_above_hull_meV_per_atom": 0, "magnetic_order": "antiferromagnetic"}, "notes_on_the_results": {"notes": ["A separate calculation of its harmonic spectrum, by frozen waves, found no imaginary mode at its own wavevectors."]}, "run_times": {"this_property": ["r²SCAN+rVV10 relaxation in a fixed cell, 9 runs (14 atoms, 126 k-points, spin-polarised): from 64 s (3 steps) to 1.9 min (4 steps) on 16 vCPUs (AMD EPYC), summing to 13 min.", "r²SCAN+rVV10 finite-difference Γ-point phonons with their ground state, 3 runs (14 atoms, 60 k-points, spin-polarised): 4.8 to 17 min each on 16 vCPUs, summing to 33 min.", "Together these used 12 vCPU-hours."]}}